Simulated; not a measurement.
{"formula": "K3CuNi2F9", "space_group": "C2/m", "property": "refractive index and optical absorption", "method": {"name": "r²SCAN+U by independent particles, moved to HSE06's gap, without excitons, local fields, phonons or spin–orbit coupling", "program": "dft", "known_error": "We have no test on magnets, and in our tests on 54 other crystals with direct gaps over 1.2 eV, it missed the refractive index measured below the gap by 3% on average."}, "notes": ["The onsets share the error of HSE06's gap. In our tests on 44 magnetic insulators of 3d metals, HSE06 missed the measured gap, mostly an edge of absorption, by 0.7 eV on average, and was usually too wide.", "The remaining notes are on the crystal's structure and ground state.", "r²SCAN+U can choose the wrong magnetic order, or give one to a crystal that really has none."], "caution": "Some of these results are doubtful; see the notes after them.", "structure": {"cell": {"a": 9.994, "b": 5.598, "c": 6.969, "beta": 92.36}, "sites": [["K", "2a", 0, 0, 0], ["K", "4i", 0.3298, 0, 0.6675], ["Cu", "2c", 0, 0, 0.5], ["Ni", "4i", 0.3374, 0, 0.1657], ["F", "2b", 0, 0.5, 0], ["F", "4e", 0.25, 0.25, 0], ["F", "4i", 0.1829, 0, 0.3306], ["F", "8j", 0.0748, 0.2446, 0.6677]], "relaxed_in": "r²SCAN+U (U = 2.4 eV on Ni)", "starting_structure": "a calculated one from the Alexandria database"}, "values": {"refractive_index_at_long_wavelengths": 1.49, "electronic_permittivity": 2.23, "refractive_index_at_589_nm": 1.5, "refractive_index_at_589_nm_by_polarisation": {"at 35° from a": 1.48, "along b": 1.52, "at 37° from c": 1.52}, "birefringence_at_long_wavelengths": 0.034, "birefringence_at_589_nm": 0.038, "abbe_number": 65, "onset_of_direct_absorption_at_1_per_μm_eV": 4.91, "onset_above_band_gap_eV": 0.6, "onset_of_direct_absorption_at_10_per_μm_eV": 6.02, "direct_absorption_at_589_nm_per_μm": 0, "efficiency_of_an_ideal_solar_cell_0.5_μm_thick_by_direct_absorption_percent": 0.0}, "ground_state": {"method": "r²SCAN+U", "program": "dft", "energy_above_hull_meV_per_atom": 11, "magnetic_order": "antiferromagnetic"}, "notes_on_the_results": {"notes": ["Every transition is moved up by 3.17 eV, which makes the least direct gap 4.38 eV, as in HSE06. The band gap in HSE06 is 4.31 eV, and without phonons nothing is absorbed between the two.", "The transition across r²SCAN+U's least direct gap is forbidden or nearly so: its Kane energy 2|p|²/m is under 0.01 eV. No transition at that point up to 3.0 eV higher has a mean Kane energy of 1 eV.", "Direct absorption that is under 1 per μm, but can still matter in a thick piece, begins at the least direct gap of 4.38 eV.", "Some polarisation reaches 1 per μm at 4.89 eV, and at 5.09 eV all of them do, a spread of 0.21 eV. The first polarisation lies at 37° from a and the last at 14° from c, 69° apart.", "Up to 11 eV, the mean ε₂, smoothed by 0.1 eV, has 6 peaks, of which the lowest in energy and the most prominent are 0.33 at 5.2 eV, 1.4 at 6.5 eV, 0.59 at 7.1 eV and 0.83 at 8.8 eV.", "The shift exceeds the gap that it corrects, so the strength of the absorption near the edge is uncertain. Where that absorption is strong, the index is uncertain too, even at long wavelengths. In a magnet one shift for all transitions is crude, and those within an ion's own shell, which colour many such crystals, are missing.", "The remaining notes are on the crystal's structure and ground state.", "The crystal's relaxation began in space group P-3m1 with 15 atoms in the primitive cell, and didn't keep that symmetry.", "The crystal has moments on Cu, which has no U, and in our tests on such compounds the gap in r²SCAN+U was typically a third of HSE06's."]}, "run_times": {"this_property": ["HSE06 single point with band energies (30 atoms, 18 k-points, bands at 6 k-points, spin-polarised): 43 s on 16 vCPUs (Intel Xeon).", "r²SCAN+U single point with independent-particle optics (30 atoms, 144 k-points, 251 bands, k·p interpolation between the k-points, spin-polarised): 96 s on 16 vCPUs (AMD EPYC).", "r²SCAN+U single point with independent-particle optics (30 atoms, 144 k-points, 1 k-point for the optics, 58 empty bands, spin-polarised): 62 s on 16 vCPUs (AMD EPYC).", "Together these used 54 vCPU-minutes."]}}